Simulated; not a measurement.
{"formula": "SrNb2O4", "space_group": "Pbcm", "property": "point defect", "of": {"defect": "C on O's site", "site": ["O", "8e", 0.0093, 0.1445, 0.5044]}, "method": {"name": "r²SCAN supercell at one k-point, searched from several starting structures in PBEsol, relaxed in VASP, given its energies by single points in our DFT code, corrected for its size, and set against HSE06's band edges", "program": "VASP 6.6.1 for the supercells' structures, with our DFT code for their energies, our DFT code for the band edges and the permittivity, and pydefect 0.10.1 for the correction", "known_error": "Twenty-four acceptors' levels were 0.26 eV from measured ones on average, and mostly too deep; formation energies were 0.5 eV off for Schottky and Frenkel pairs, nearly all in halides, and a like calculation of neutral oxygen vacancies was 0.8 eV off. All those tests but the oxygen vacancies' had VASP's energies for the supercells, and not our DFT code's. The cells weren't relaxed again in our DFT code, which would usually change the energies only slightly."}, "notes": ["O₂ is taken as no richer than at 1000 K and 1 bar, and all else is at 0 K.", "Only the nearest neighbours are listed, so longer bonds may be left out.", "The remaining notes are on the crystal's structure and ground state.", "The gap in r²SCAN is typically 20 to 30% too narrow, by our tests."], "caution": "Some of these results are doubtful; see the notes after them.", "structure": {"cell": {"a": 5.092, "b": 12.537, "c": 5.879}, "sites": [["Sr", "4d", 0.1987, 0.0036, 0.25], ["Nb", "4c", 0.3454, 0.25, 0], ["Nb", "4d", 0.1572, 0.7472, 0.25], ["O", "4d", 0.4876, 0.6461, 0.25], ["O", "4d", 0.4886, 0.8507, 0.25], ["O", "8e", 0.0093, 0.1445, 0.5044]], "relaxed_in": "r²SCAN", "starting_structure": "a calculated one from the Materials Project"}, "values": {"host_band_gap_eV": 1.89, "stable_charges": null, "transition_levels": [{"charges": "-1/-2", "above_valence_band_eV": null, "below_conduction_band_eV": null}], "formation_energy_with_fermi_level_at_valence_band_top_eV": {"-1": null, "-2": 4.34}, "formation_energy_with_fermi_level_in_mid_gap_eV": 2.45, "growth_for_these_energies": {"favours_the_defect": "most", "chemical_potentials_from_elements_at_0_K_eV": {"C": -0.91, "O": -4.17}, "in_equilibrium_with": ["solid Nb₆C₅ from the Materials Project", "solid Sr₅Nb₄O₁₅ from the Materials Project"]}}, "ground_state": {"method": "r²SCAN", "program": "our DFT code", "energy_above_hull_meV_per_atom": 0, "magnetic_order": "none"}, "notes_on_the_results": {"notes": ["Charges from 0 to −2 were calculated, in a supercell of 112 atoms whose images lie 11.8 Å apart. There, at one mean-value k-point, away from Γ, VASP relaxed eight defect structures with PBEsol, and then, with r²SCAN, the best at each charge that the defect held. A relaxation stops, often at its first step in the second functional, once it is predicted to gain under 4 meV more in the first or 8 meV in the second, and that gain is counted. One that runs out of steps may have up to 50 meV left. The size correction (after Kumagai and Oba) uses a static permittivity of 8.0 to 14.1 by axis. Of three sites it is on the one that is lowest at a charge of −2, by 0.09 and 0.30 eV in PBEsol. Its other charges were started only there, and on another site its levels may differ.", "Aligned by the mean electrostatic potential, HSE06's valence-band top lies 0.28 eV below r²SCAN's, and its conduction-band bottom 0.30 eV above r²SCAN's, whose gap is 1.31 eV with the supercell's settings. Unless it is said below, a deep level stays put while those edges move, so its depth changes by that edge's shift.", "The formation energies and levels are from single points in our DFT code with r²SCAN, at the same k-point, on the structures that VASP relaxed: the perfect cell's and the defect's at charges of 0, −1 and −2. The elements' energies are our DFT code's too, as the chemical potentials are. The structures, the spins, the orbitals that decide which states count and the trapped hole's binding are VASP's. So are r²SCAN's own gap and band edges above.", "The level (−1/−2) isn't settled: at a charge of −1, the search for a trapped hole found only one that has at most a quarter of its orbital on any one atom, and whose depth this method can't give. At a charge of 0 the hole has a wide orbital made of the band's own states, so that hole's energy is counted from the valence-band top, and moves with it from r²SCAN to HSE06.", "At a charge of −2, it has 3 Nb at 2.12 Å and 2 Sr at 2.51 to 2.56 Å, where O had 3 Nb at 2.16 Å and 2 Sr at 2.51 to 2.58 Å. At a charge of 0, it has 3 Nb at 2.10 Å and 2 Sr at 2.57 to 2.62 Å, where O had 3 Nb at 2.16 Å and 2 Sr at 2.51 to 2.58 Å.", "No run was made at a positive charge, since the search stops where PBEsol shows no level of the defect's own for more holes, so such a state isn't ruled out.", "These further numbers aren't settled. A state at a charge of −1 isn't counted, since a carrier might trap itself more deeply. If it is counted, then by r²SCAN's own states, at 0, −1 and −2, (0/−1) lies 0.10 eV above the valence-band top, and (−1/−2) lies 0.49 eV above the valence-band top. A carrier in a wide orbital is counted from its band edge there, and moves with it from r²SCAN to HSE06. The energy of a hole in a wide orbital depends on the cell. At its one k-point, the perfect crystal's highest filled level lies 0.39 eV below the valence-band top. At a charge of −1 the search for a trapped hole found one that is bound by 0.72 eV, but only 11% of it lies on its leading atom. The distortion that traps the hole costs 0.35 eV, so that its light would peak at 0.83 eV.", "Whether a charge more positive than −1 is stable isn't known, since that turns on an energy that this method can't give.", "These numbers aren't settled, and are only for information. The charges that came out stable are 0 and −2. With the Fermi level at the valence-band top, the formation energy came out at 3.74 eV at a charge of 0 and 4.09 eV or less at −1. A bound isn't a run's energy, but that of the next charge with a weakly bound carrier added. Counted from the valence-band top, the runs put the level (0/−2) at 0.30 eV."]}, "run_times": {"this_property": ["Our DFT code, r²SCAN single point, 5 runs: from 16 s (28 atoms, 24 k-points) to 3.9 min (112 atoms, 1 k-point, spin-polarised, charged cell) on 4 vCPUs (Intel Xeon), summing to 8.9 min.", "Our DFT code, HSE06 single point with band energies (28 atoms, 64 k-points, bands at 3 k-points): 2.8 min on 32 vCPUs (AMD EPYC).", "Our DFT code, r²SCAN single point with band energies (28 atoms, 64 k-points, bands at 4 k-points): 27 s on 4 vCPUs (AMD EPYC).", "Our DFT code, r²SCAN DFPT Γ-point phonons, permittivity and Born charges with their ground state (28 atoms, 48 k-points, further k-points of its own for the field's response): 2.4 min on 16 vCPUs (AMD EPYC).", "pydefect, finite-size charge corrections, 25 runs: 2 to 5 s each on 4 vCPUs, summing to 77 s.", "Its runs, timed or not, include those on the perfect crystal, and any on an element, but not those behind its hull of competing phases."]}}